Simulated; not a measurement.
{"formula": "Ba3Mg2Cu2P4", "space_group": "P-3m1", "property": "elastic stiffness", "method": {"name": "r²SCAN, from the stresses under strains of about 1% with the atoms relaxed, at 0 K", "program": "dft", "known_error": "In our tests of r²SCAN on semiconductors and insulators without moments, the bulk modulus was typically 6% from the measured one (167 crystals), and the shear modulus 4%, mostly too high (57)."}, "notes": ["The constants are the independent ones, in Voigt's notation, with x along a and y in the plane of a and b.", "The first three moduli are a polycrystal's, as Hill's means of Reuss's and Voigt's bounds, and they give the sound speeds and the Debye temperature. The hydrostatic bulk modulus is a single crystal's, in the limit of zero pressure. The minimum conductivity is Cahill's estimate of what vibrations alone would carry in the same solid fully disordered, at high temperature, and isn't the crystal's.", "An elastically stable crystal can still have unstable vibrations."], "caution": "The crystal's structure or ground state is in some doubt; see the notes after the results.", "structure": {"cell": {"a": 4.276, "c": 16.753}, "sites": [["Ba", "1a", 0, 0, 0], ["Ba", "2c", 0, 0, 0.2706], ["Mg", "2d", "1/3", "2/3", 0.4442], ["Cu", "2d", "1/3", "2/3", 0.8645], ["P", "2d", "1/3", "2/3", 0.1353], ["P", "2d", "1/3", "2/3", 0.6018]], "relaxed_in": "r²SCAN", "starting_structure": "a calculated one, made by putting other elements into a structure from the Materials Project or the Crystallography Open Database and relaxing it with the learned potential PET-OMat"}, "values": {"bulk_modulus_GPa": 59.1, "shear_modulus_GPa": 40.3, "young_modulus_GPa": 98.4, "poisson_ratio": 0.22, "elastically_stable": true, "elastic_constants_GPa": {"C11": 112, "C12": 34.3, "C13": 31.9, "C33": 111, "C44": 41.8, "C14": 3.5}, "density_g_per_cm3": 4.45, "hydrostatic_bulk_modulus_GPa": 59.1, "bulk_modulus_bounds_GPa": [59.1, 59.1], "shear_modulus_bounds_GPa": [40.1, 40.4], "universal_anisotropy_index": 0.03, "bulk_over_shear_modulus": 1.47, "young_moduli_along_x_y_z_GPa": [96.8, 96.8, 96.9], "linear_compressibilities_along_x_y_z_per_TPa": [5.54, 5.54, 5.83], "longitudinal_sound_speed_km_per_s": 5.03, "transverse_sound_speed_km_per_s": 3.01, "mean_sound_speed_km_per_s": 3.33, "debye_temperature_K": 343, "minimum_lattice_thermal_conductivity_W_per_m_K": 0.74}, "ground_state": {"method": "r²SCAN", "program": "dft", "energy_above_hull_meV_per_atom": 8, "magnetic_order": "none"}, "notes_on_the_results": {"notes": ["The remaining notes are on the crystal's structure and ground state.", "In r²SCAN, a gap as narrow as this crystal's is often half the real one, or less."]}, "run_times": {"this_property": ["r²SCAN relaxation in a fixed cell for the elastic constants, 4 runs (11 atoms, 1,024 k-points, 4 steps): 2.0 to 2.2 min each on 16 vCPUs (AMD EPYC), summing to 8.5 min."]}}